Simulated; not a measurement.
{"formula": "NiAl", "space_group": "Pm-3m", "property": "relaxed structure and ground state", "method": {"name": "r²SCAN+rVV10", "program": "dft", "in_general": "The crystal is relaxed with density functional theory in a plane-wave PAW code, using r²SCAN+rVV10, with spin. That is r²SCAN, a meta-GGA functional, with the nonlocal rVV10 term for dispersion forces. DFT starts from a learned potential's guess (PET-MAD or PET-OMat) where that lies near the starting structure, and from the starting structure too where the guess goes far. A few collinear magnetic orders are tried wherever a moment survives, and the relaxation keeps the starting symmetry unless such an order lowers it. All this is at 0 K, for perfectly ordered crystals, without zero-point energy, spin–orbit coupling or a Hubbard U."}, "structure": {"cell": {"a": 2.857}, "sites": [["Ni", "1a", 0, 0, 0], ["Al", "1b", 0.5, 0.5, 0.5]], "relaxed_in": "r²SCAN+rVV10", "starting_structure": "a measured one from the Crystallography Open Database", "before_relaxation": {"space_group": "Pm-3m", "cell": {"a": 2.881}, "sites": [["Ni", "1a", 0, 0, 0], ["Al", "1b", 0.5, 0.5, 0.5]]}}, "values": {"volume_Å3_per_atom": 11.66, "density_g_per_cm3": 6.1, "formation_energy_eV_per_atom": -0.669, "cohesive_energy_eV_per_atom": 5.0, "band_gap_eV": 0.0, "magnetic_order": "none"}, "measured": ["Measured at an unlisted temperature: a = 2.881 Å (Wyckoff, Crystal Structures, volume 1, 1963; COD 9008802). The relaxed volume is 2.5% smaller."], "notes_on_the_results": {"notes": ["Relaxed NiAl: space group Pm-3m, 2 atoms in the primitive cell, 11.66 Å³ per atom, 6.10 g/cm³", "Neighbours: Ni has 8 Al at 2.47 Å and 6 Ni at 2.86 Å. Al has 8 Ni at 2.47 Å and 6 Al at 2.86 Å.", "Formation energy: −0.669 eV per atom, from ferromagnetic fcc Ni (space group Fm-3m) and fcc Al (space group Fm-3m).", "Cohesive energy: 5.00 eV per atom, from free atoms. The elements' own are Ni 4.91, Al 3.74. The calculated values leave out spin–orbit coupling.", "Magnetism: no moments. No lower state came from starting with parallel spins.", "Band gap (r²SCAN+rVV10): none, so it is a metal. The density of states at the Fermi level, averaged over about 0.1 eV, is 0.39 per eV per atom."]}, "run_times": {"this_calculation": ["r²SCAN+rVV10 single point, 4 runs (2 atoms): from 1 s (2,916 k-points, light settings) to 4 s (2,916 k-points, spin-polarised, light settings) on 4 vCPUs (AMD EPYC), summing to 10 s.", "r²SCAN+rVV10 relaxation, 2 runs (2 atoms, 4 steps): 6 s (3,456 k-points) and 9 s (9,826 k-points) on 4 vCPUs (AMD EPYC).", "r²SCAN+rVV10 single point with band energies (2 atoms, 2,048 k-points, bands at 288 k-points): 2 s on 4 vCPUs (AMD EPYC).", "Together these used 1.8 vCPU-minutes."]}}